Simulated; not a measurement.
{"formula": "La2Ni2Zn3Al", "space_group": "Cm", "property": "surface energy and work function", "of": {"face": "(1 0 0)", "terminations": ["La, with 2 Zn at 1.09 Å beneath it as cut", "La, with ZnAl at 1.11 Å beneath it as cut"]}, "method": {"name": "r²SCAN on a slab", "program": "dft", "known_error": "In our r²SCAN tests, work functions were 0.2 eV too low on average and up to 0.7 (37 faces of 16 crystals), and five elements' mean surface energies within 21% of measurement; compounds' are untested."}, "notes": ["The slab has no spin, so any moment that Ni would take up at the face is left out.", "The surface stress is rough: in our test on one face of a metal, it went from 0.8 to 1.9 N/m with the mesh and the thickness.", "The slab's two sides differ, so its energy and stress are their means, and any pair of numbers is in the order of the terminations.", "The slab is bare and stoichiometric. A learned potential (PET-OMat) chose its cut and starting positions, from which r²SCAN relaxed it, with its middle held. A reconstruction may have been missed, and no other thickness was tried."], "structure": {"cell": {"a": 9.773, "b": 4.165, "c": 7.312, "beta": 90.02}, "sites": [["La", "2a", 0, 0, 0], ["La", "2a", 0.1052, 0, 0.4909], ["Ni", "2a", 0.2637, 0, 0.9838], ["Ni", "2a", 0.8349, 0, 0.4951], ["Zn", "2a", 0.3855, 0, 0.2965], ["Zn", "2a", 0.3905, 0, 0.6837], ["Zn", "2a", 0.7175, 0, 0.1863], ["Al", "2a", 0.7196, 0, 0.7985]], "relaxed_in": "r²SCAN", "starting_structure": "a calculated one from the Open Quantum Materials Database", "slab": {"atoms": 24, "thickness_A": 14.7, "surface_cell": {"a": 4.17, "b": 7.31, "gamma": 90.0}}}, "values": {"mean_surface_energy_J_per_m2": 1.1, "work_function_eV": [2.33, 2.47], "mean_tensile_surface_stress_averaged_over_directions_N_per_m": 1.7, "outer_atoms_move_out_from_slab_middle_A": [{"La": -0.05}, {"La": -0.09}]}, "ground_state": {"method": "r²SCAN", "program": "dft", "energy_above_hull_meV_per_atom": 17, "magnetic_order": "none"}, "notes_on_the_results": {"notes": ["The cut breaks 19.7 La–Zn (3.27 to 3.31 Å), 6.6 La–Al (3.33 Å), 6.6 La–La (3.73 to 3.86 Å) and 6.6 La–Ni (2.58 to 2.64 Å) bonds per nm², for the two new faces together.", "Another cut of this face gives 1.14 J/m², as the mean of its two sides."]}, "run_times": {"this_property": ["The learned potential PET-OMat, first guess at the structure, which DFT may not use (8 atoms): 12 s on 4 vCPUs (AMD EPYC).", "The learned potential PET-OMat, screening and relaxations of candidate slabs, 3 runs (at most 112 atoms): from 27 s (1 face) to 2.8 min (13 faces) on 16 vCPUs, summing to 4.0 min.", "r²SCAN relaxation in a fixed cell, 6 runs (cell with vacuum): from 38 s (16 atoms, 81 k-points, 5 steps) to 3.1 min (32 atoms, 36 k-points, 6 steps) on 16 vCPUs (Intel Xeon), summing to 10 min.", "r²SCAN single point, 11 runs: from 39 s (16 atoms, 169 k-points, cell with vacuum) to 3.8 min (16 atoms, 728 k-points) on 16 vCPUs, summing to 19 min.", "Together these used 8.9 vCPU-hours.", "These runs were for 6 cuts of its faces together."]}}